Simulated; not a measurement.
{"formula": "Ga7BN8", "space_group": "Cm", "property": "self-trapping of a carrier as a small polaron", "of": {"carrier": "hole"}, "method": {"name": "r²SCAN supercell at one k-point, searched from several distortions in PBEsol, with the carrier's self-interaction avoided by taking its energy from an orbital of the distorted, neutral cell and its forces from a run with a twentieth of it", "program": "VASP 6.6.1, with our DFT code for the permittivities", "known_error": "In 34 cases in oxides and halides, of which only three were free holes, it agreed with measurement on whether a carrier traps itself."}, "notes": ["Only a few of the crystal's bonds and sites were distorted, so a trap elsewhere isn't ruled out.", "The remaining notes are on the crystal's structure and ground state.", "The gap in r²SCAN is typically 20 to 30% too narrow, by our tests."], "values": {"trapping_energy_eV": 0.0}, "structure": {"cell": {"a": 10.127, "b": 6.215, "c": 7.377, "beta": 133.1}, "sites": [["Ga", "2a", 0, 0, 0], ["Ga", "2a", 0.0972, 0, 0.6761], ["Ga", "2a", 0.5184, 0, 0.0025], ["Ga", "4b", 0.2661, 0.2506, 0.5136], ["Ga", "4b", 0.3446, 0.2446, 0.1737], ["B", "2a", 0.5934, 0, 0.6744], ["N", "2a", 0.3287, 0, 0.0038], ["N", "2a", 0.4301, 0, 0.6711], ["N", "2a", 0.792, 0, 0.9683], ["N", "2a", 0.9101, 0, 0.6752], ["N", "4b", 0.0777, 0.2775, 0.5267], ["N", "4b", 0.1548, 0.2452, 0.1754]], "relaxed_in": "r²SCAN", "starting_structure": "an ordered model of a disordered alloy, made by putting other elements into a structure from the Materials Project or the Crystallography Open Database and relaxing it with the learned potential PET-OMat"}, "ground_state": {"method": "r²SCAN", "program": "our DFT code", "energy_above_hull_meV_per_atom": 136, "magnetic_order": "none"}, "notes_on_the_results": {"notes": ["The supercell has 64 atoms, and its images lie 9.6 Å apart. In that cell, at one mean-value k-point, away from Γ, VASP relaxed four starting distortions with PBEsol, in which none bound the hole, and then the likeliest of them with r²SCAN. In r²SCAN, at that k-point, the undistorted cell's highest filled orbital is 78% on N and 22% on Ga, counting only what lies within spheres about the atoms.", "No self-trapped hole was found. From the likeliest starting structure it spread too far to count as localised in both functionals, even when the forces that it exerts on the atoms were artificially increased. So the trapping energy is given as 0. A large polaron, wider than the cell, isn't ruled out.", "A starting distortion around a single atom was calculated for N and Ga, and for no other element. A lower state may have been missed, since the starting structures covered two of the six sites of N and two of the five sites of Ga."]}, "run_times": {"this_property": ["Our DFT code, r²SCAN single point (16 atoms, 63 k-points): 9 s on 4 vCPUs (AMD EPYC 9R45).", "Our DFT code, r²SCAN DFPT Γ-point phonons, permittivity and Born charges with their ground state (16 atoms, 100 k-points, further k-points of its own for the field's response): 64 s on 16 vCPUs (AMD EPYC).", "pydefect, finite-size charge corrections: 2 s on 4 vCPUs (Intel Xeon)."]}}